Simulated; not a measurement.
{"formula": "Ag2MgPdF6", "space_group": "C2/m", "property": "effective masses", "method": {"name": "r²SCAN without spin–orbit coupling or phonons, as the bare bands' conductivity masses, averaged over each edge's carriers at 300 K", "program": "The DFT code and BoltzTraP2 26.3.1"}, "notes": ["A carrier's mass is the harmonic mean over directions.", "The distance to the next band is the least at one k-point, among the states within 0.1 eV of the edge.", "Values are capped at 50 mₑ. A heavier mass is only rough, and the interpolation's noise can make it far too light.", "Coordinates of k are in the reciprocal axes of the conventional cell.", "The remaining notes are on the crystal's structure and ground state.", "r²SCAN puts Cu's and Ag's filled d levels too high, so such a compound's gap is typically 1 to 2 eV too narrow, and can close."], "caution": "Some of these results are doubtful; see the notes after them.", "structure": {"cell": {"a": 10.553, "b": 5.428, "c": 4.789, "beta": 106.04}, "sites": [["Ag", "4i", 0.282, 0, 0.7692], ["Mg", "2a", 0, 0, 0], ["Pd", "2d", 0, 0.5, 0.5], ["F", "4i", 0.1695, 0, 0.2862], ["F", "8j", 0.0799, 0.2562, 0.8008]], "relaxed_in": "r²SCAN", "starting_structure": "a calculated one from the Alexandria database"}, "values": {"electron_mass_mₑ": 7.9, "electron_masses_by_direction_mₑ": {"along b": 2.9, "normal to the ab plane": 35, "along a": "over 50"}, "electron_density_of_states_mass_mₑ": 18, "effective_density_of_conduction_states_at_300_K_per_cm3": 1.9e+21, "conduction_bottom_at": "zone-boundary point k = (0.5, 0.5, 0)", "distance_to_the_next_conduction_band_eV": 1.48, "hole_mass_mₑ": 6.1, "hole_masses_by_direction_mₑ": {"at 7° from a": 3.0, "at 7° from the normal to the ab plane": 9.5, "along b": 22}, "hole_density_of_states_mass_mₑ": 8.3, "effective_density_of_valence_states_at_300_K_per_cm3": 5.9e+20, "valence_top_at": "zone-boundary point k = (1, 0, −0.5)", "distance_to_the_next_valence_band_eV": 0.3}, "ground_state": {"method": "r²SCAN", "program": "dft", "energy_above_hull_meV_per_atom": 29, "magnetic_order": "none"}, "notes_on_the_results": {"notes": ["Electrons, whose edge lies at the zone-boundary point k = (0.5, 0.5, 0): 2.86 mₑ along b, 34.8 normal to the ab plane and 250 along a, with a harmonic mean of 7.86. Their density-of-states mass, with all bands and valleys, is 18.1 mₑ. At the edge's own wavevector, the next band lies 2.83 eV higher. Among the states within 0.1 eV of the edge, that vertical distance falls to about 1.48 eV.", "The gap of these bands, 1.47 eV, is well under HSE06's with spin–orbit coupling, 3.19, so their edges may be other states than the real ones, or have other shapes."], "on_the_method": {"known_error": "We have no test on bands as narrow as its electrons' and holes', whose masses depend strongly on the functional, and whose real carriers often hop as small polarons."}}, "run_times": {"this_property": ["r²SCAN single point with band energies, 2 runs (10 atoms, 75 k-points): 8 s (bands at 1 k-point) and 16 s (bands at 121 k-points) on 4 vCPUs (AMD EPYC).", "r²SCAN single point with band energies, 3 runs (10 atoms, 75 k-points): from 9 s to 20 s (both of those: bands at 320 k-points) on 16 vCPUs, summing to 41 s.", "BoltzTraP2, band interpolation and Boltzmann transport (10 atoms, 4 bands, 378 irreducible k-points): 5 s on 4 vCPUs (Intel Xeon).", "Together these used 13 vCPU-minutes."]}}